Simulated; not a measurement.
{"formula": "BaCa2MgSi2O8", "space_group": "P-3m1", "property": "Seebeck coefficient against doping and temperature", "of": {"carriers": "holes"}, "method": {"name": "Boltzmann equation at a constant relaxation time, on HSE06's bands with spin–orbit coupling, as our own script fitted them to its levels and r²SCAN's", "program": "The DFT code and BoltzTraP2 26.3.1", "known_error": "In our only tests with gaps over 1 eV in r²SCAN, on three oxides and TiCoSb, whose gaps reach 2.2 eV, it fell short of all 14 measured coefficients, typically by a third."}, "notes": ["BoltzTraP2 interpolated the bands from 112 k-points that symmetry leaves distinct, and misses further points near the edges by about 1 meV.", "Each mass is that of one parabolic band with as many holes and the same conductivity or Seebeck coefficient.", "The values without an axis are for grains of all orientations side by side.", "While one sign of carrier conducts, the coefficient depends on how the relaxation time changes with energy, and not on its length. The second set of values has scattering in proportion to the density of states, which in doped crystals missed measurements by more, nearly always falling short, and sometimes had the wrong sign.", "Doping only moves the Fermi level in the static crystal's bands, which is crude at 10²¹ per cm³. Phonon drag and polarons are left out, and whether the crystal can be so doped or so heated isn't calculated.", "The remaining notes are on the crystal's structure and ground state.", "The gap in r²SCAN is typically 20 to 30% too narrow, by our tests."], "caution": "Some of these results are doubtful; see the notes after them.", "structure": {"cell": {"a": 5.433, "c": 6.773}, "sites": [["Ba", "1a", 0, 0, 0], ["Ca", "2d", "1/3", "2/3", 0.3449], ["Mg", "1b", 0, 0, 0.5], ["Si", "2d", "1/3", "2/3", 0.7773], ["O", "2d", "1/3", "2/3", 0.0147], ["O", "6i", 0.1754, 0.8246, 0.6769]], "relaxed_in": "r²SCAN", "starting_structure": "a calculated one from the Alexandria database"}, "values": {"net_doping_per_cm3": [1e+18, 1e+19, 1e+20, 1e+21], "seebeck_coefficient_microvolt_per_K": {"300 K": [646, 448, 256, 118], "600 K": [771, 573, 377, 197], "900 K": [834, 636, 439, 248]}, "seebeck_coefficient_with_scattering_by_density_of_states_microvolt_per_K": {"300 K": [590, 392, 195, 18], "600 K": [686, 488, 290, 108], "900 K": [752, 554, 356, 168]}, "seebeck_coefficient_by_axis_microvolt_per_K": {"a": {"300 K": [633, 434, 240, 89], "600 K": [743, 545, 348, 169], "900 K": [813, 615, 417, 229]}, "c": {"300 K": [880, 682, 480, 245], "600 K": [874, 675, 475, 266], "900 K": [884, 686, 487, 285]}}, "conductivity_over_relaxation_time_1e18_per_ohm_m_s": {"300 K": [0.013, 0.13, 1.2, 8.8], "600 K": [0.0079, 0.079, 0.78, 6.7], "900 K": [0.0059, 0.059, 0.59, 5.4]}, "conductivity_over_relaxation_time_by_axis_1e18_per_ohm_m_s": {"a": {"300 K": [0.018, 0.18, 1.7, 11], "600 K": [0.0093, 0.093, 0.9, 7.2], "900 K": [0.0062, 0.062, 0.61, 5.4]}, "c": {"300 K": [0.0022, 0.022, 0.25, 5.0], "600 K": [0.0051, 0.051, 0.52, 5.8], "900 K": [0.0054, 0.054, 0.54, 5.5]}}, "fermi_level_below_the_valence_band_top_eV": {"300 K": [-0.14, -0.08, -0.01, 0.07], "600 K": [-0.34, -0.22, -0.1, 0.03], "900 K": [-0.58, -0.4, -0.22, -0.03]}, "conductivity_mass_in_electron_masses": {"300 K": [2.2, 2.2, 2.3, 3.2], "600 K": [3.6, 3.6, 3.6, 4.2], "900 K": [4.8, 4.8, 4.8, 5.2]}, "seebeck_mass_in_electron_masses": {"300 K": [3.3, 3.3, 3.3, 4.4], "600 K": [4.3, 4.3, 4.3, 4.7], "900 K": [4.7, 4.7, 4.7, 4.8]}, "highest_power_factor_over_relaxation_time_1e10_W_per_m_K2_s": {"300 K": 12, "600 K": 26, "900 K": 33}, "doping_at_that_power_factor_per_cm3": {"300 K": 1e+21, "600 K": 1e+21, "900 K": 1e+21}, "seebeck_coefficient_at_that_power_factor_microvolt_per_K": {"300 K": 118, "600 K": 197, "900 K": 248}, "gap_of_these_bands_eV": 6.59}, "ground_state": {"method": "r²SCAN", "program": "dft", "energy_above_hull_meV_per_atom": 18, "magnetic_order": "none"}, "notes_on_the_results": {"notes": ["The bands are r²SCAN's, corrected by a fit to HSE06's own levels at 54 k-points. Near the edges the fit misses a point that is left out of it by about 6 meV, on average.", "The bands have a gap of 6.59 eV, against a gap of 5.69 eV in r²SCAN with spin–orbit coupling.", "Within 0.3 eV of their top, the valence bands have maxima at Γ (one valley), at a point near k = (0, 0, 0.22) (2 valleys, 0.24 eV lower), at a point near k = (0, 0, 0.22) (2 valleys, 0.26 eV lower) and at M (3 valleys, 0.27 eV lower). Here k is in the reciprocal axes of the conventional cell. Valleys with a barrier of under 15 meV between them count as one.", "The highest power factor is sought among the dopings of 10¹⁷ to 10²¹ per cm³ that give the coefficient the carriers' own sign, and leave the Fermi level within 0.5 eV of the gap. At 300, 600 and 900 K it is still rising at one of those limits.", "The remaining notes are on the crystal's structure and ground state.", "The crystal lies 18 meV per atom above another structure of this formula, a measured one (COD 1544333) in space group P-3."]}, "run_times": {"this_property": ["r²SCAN+SOC single point with band energies, 4 runs (14 atoms, 72 k-points): from 6 s (bands at 6 k-points) to 23 s (bands at 80 k-points) on 16 vCPUs, summing to 59 s.", "Gaussian-process model of a hybrid's correction to the bands, 3 runs: 1 to 2 s each on 4 vCPUs (AMD EPYC), summing to 4 s.", "HSE06+SOC single point with band energies, 2 runs (14 atoms, 18 k-points, light settings): 2.0 min (bands at 20 k-points) and 2.5 min (bands at 28 k-points) on 16 vCPUs (Intel Xeon).", "BoltzTraP2, band interpolation and Boltzmann transport (14 atoms, 12 bands, 112 irreducible k-points): 5 s on 4 vCPUs (AMD EPYC).", "BoltzTraP2, band interpolation and search for valleys (14 atoms, 12 bands, 112 irreducible k-points): 3 s on 4 vCPUs (AMD EPYC).", "Together these used 89 vCPU-minutes."]}}